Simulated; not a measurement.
{"formula": "SrNi4Ge4", "space_group": "I4/m", "property": "Bader charges", "method": {"name": "r²SCAN, with Bader's analysis of the density", "program": "our DFT code", "known_error": "In our tests on over 100 crystals, our DFT code's and VASP's mean charges of an element differed by 0.01 e in the median, and by about 0.3 e at most, in perchlorates, where our DFT code's match a calculation with all the electrons."}, "notes": ["A Bader charge is not an oxidation state: in a salt it's usually smaller, and in an alloy it also counts how the atoms share the space.", "Our own script averages the atoms' charges, and gives any maximum of the density on a bond between two like atoms of a non-metal or metalloid to those atoms.", "Electrons between the atoms, as in an electride, count as an atom's unless the density has a maximum there."], "structure": {"cell": {"a": 8.171, "c": 4.46}, "sites": [["Sr", "2a", 0, 0, 0], ["Ni", "8h", 0.1869, 0.3303, 0], ["Ge", "8h", 0.1277, 0.6129, 0]], "relaxed_in": "r²SCAN", "starting_structure": "a calculated one from the Alexandria database"}, "values": {"mean_charges_e": {"Sr": 1.44, "Ni": -0.36, "Ge": 0.0}, "mean_basin_volumes_Å3": {"Sr": 20.0, "Ni": 15.5, "Ge": 16.7}}, "ground_state": {"method": "r²SCAN", "program": "our DFT code", "energy_above_hull_meV_per_atom": 92, "magnetic_order": "none"}, "run_times": {"this_property": ["Our DFT code, r²SCAN single point with Bader charges (9 atoms, 648 k-points): 55 s on 4 vCPUs (Intel Xeon)."]}}